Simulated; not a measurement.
{"formula": "TlNb(AsO4)2", "space_group": "P-3m1", "property": "electric field gradients and quadrupole couplings", "method": {"name": "r²SCAN", "program": "dft", "known_error": "In our tests on 74 crystals, 83 quadrupole couplings of various elements lay typically 10% from the measured ones, and within 25% four times in five, though small ones can be far off."}, "notes": ["The gradients are for atoms at rest. Vzz is the tensor's principal value of largest size. A coupling is the size of eQVzz/h, for the isotope's tabulated quadrupole moment Q (Stone, IAEA, INDC(NDS)-0833, 2021). A site's number counts its element's sites in the structure's order.", "Spin–orbit coupling is left out, which can move the gradients at and beside Tl. In our tests it moved some heavy elements' by next to nothing, and Bi's in Bi₂Se₃ by over half.", "We haven't compared a gradient at Tl with measurement, so the known error doesn't cover it.", "The remaining notes are on the crystal's structure and ground state.", "In a wide-gap oxide of Ti, V, Nb, Ta, Mo or W, the gap in r²SCAN is typically 0 to 15% below the measured edge of absorption, by our tests."], "structure": {"cell": {"a": 5.431, "c": 7.982}, "sites": [["Tl", "1a", 0, 0, 0], ["Nb", "1b", 0, 0, 0.5], ["As", "2d", "1/3", "2/3", 0.2698], ["O", "2d", "1/3", "2/3", 0.0663], ["O", "6i", 0.1675, 0.8325, 0.3547]], "relaxed_in": "r²SCAN", "starting_structure": "a calculated one from the Alexandria database"}, "values": {"sites": {"Tl": {"Vzz_1e21_V_per_m2": 5.82, "asymmetry": 0.0}, "Nb": {"Vzz_1e21_V_per_m2": 0.94, "asymmetry": 0.0, "isotope": "93Nb", "quadrupole_coupling_size_MHz": 7.31, "highest_NQR_line_MHz": 1.22}, "As": {"Vzz_1e21_V_per_m2": -13.3, "asymmetry": 0.0, "Vzz_axis": "along c (towards a neighbouring O)", "isotope": "75As", "quadrupole_coupling_size_MHz": 100.0, "highest_NQR_line_MHz": 50.0}, "O1": {"Vzz_1e21_V_per_m2": 15.0, "asymmetry": 0.0, "isotope": "17O", "quadrupole_coupling_size_MHz": 9.27, "highest_NQR_line_MHz": 2.78}, "O2": {"Vzz_1e21_V_per_m2": 12.3, "asymmetry": 0.02, "isotope": "17O", "quadrupole_coupling_size_MHz": 7.59, "highest_NQR_line_MHz": 2.28}}}, "ground_state": {"method": "r²SCAN", "program": "dft", "energy_above_hull_meV_per_atom": 38, "magnetic_order": "none"}, "notes_on_the_results": {"notes": ["By Löwdin's projections, As's p orbital along the axis of Vzz holds 0.65 electrons, and the two across it 0.65 each on average. These counts move charge from anions to cations, so they compare only between sites with like neighbours, and to about 0.03 electron. In our tests an imbalance of under 0.2 electron followed the gradient poorly."]}, "run_times": {"this_property": ["r²SCAN single point with electric field gradients (12 atoms, 240 k-points): 16 s on 4 vCPUs (Intel Xeon).", "r²SCAN single point (12 atoms, 240 k-points): 15 s on 4 vCPUs (Intel Xeon).", "Together these used 2.1 vCPU-minutes."]}}